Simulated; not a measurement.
{"material": "amorphous Al₀.₈Si₀.₂O₁.₆ on monolayer WSe₂", "family": "amorphous insulators on monolayer channels", "design": {"channel": "WSe2", "host": "Al", "guest": "Si", "share": 0.2, "nitrogen": 0}, "what": "one periodic stack of amorphous Al₀.₈Si₀.₂O₁.₆ and monolayer WSe₂, with two interfaces", "formula": "Al44W12H8O92Se24Si11", "method": "A stack is periodic, with one perfect trigonal prismatic sheet of 12 formula units between the two faces of a film of the insulator. The film was melted and quenched alone by the learned potential PET-MAD, with every mass set to 25 u, and four hydrogens on each face, which extra anions balance (two H₂O in an oxide). Restraints kept it within 21 Å, the anions apart, and each hydrogen on an anion near its face. That potential, with D3's dispersion, laid the sheet on the film and set the stack's height. Then r²SCAN+rVV10 relaxed its atoms for up to about eight steps at Γ, and r²SCAN at one other k-point lined up the sheet and the film's middle by the potentials at their atoms. The insulator's edges are medians over 6 cells of the glass alone, which PET-MAD quenched and r²SCAN relaxed. They are from PBE0 with 1/ε∞ of exact exchange, in one snapshot of PET-MAD's zero-point and 300 K vibrations. The sheet is cut from the 2H crystal, as r²SCAN+rVV10 relaxes that. Its edges are the free sheet's in HSE06, each moved as spin–orbit coupling moves r²SCAN's. The code is our DFT code, but for the crystal, the spin–orbit shifts and the glass's ε∞, which are VASP's.", "check_against_measurements": {"summary": "This method failed its check, against 20 barriers for holes by photoemission on MoS₂ and WS₂ of one or more layers. A change of insulator was 1.31 eV off (root mean square), where 0.5 was allowed and predicting no change gives 1.28. The values were 1.0 eV off, and the worst, one each of TiO₂ and ZnO, 2.5 eV. Three changes of channel on silica were 0.95 eV off, against 0.57. Six conduction edges by internal photoemission were from 0.4 eV too low to 1.4 eV too high. These figures are from before hydrogen was tethered to the anions in the melt. The channel's gap, which the barrier for electrons subtracts, is unchecked, as are the density, the permittivity and the bonds.", "properties": {}}, "caveats": ["The barriers rest on the dipoles of the film's faces, which the potential and the assumed amount of hydrogen set, and the standard errors leave that out. The potential feels no long-range field, and nothing keeps a film unpolarised. So a stack's barriers are for the film's middle, between faces whose own can differ by 2 eV. An insulator that is grown on a sheet may meet it quite differently, and its screening of the sheet's gap isn't included.", "A stack has a gap if r²SCAN gives it over 0.3 eV at its one k-point. The others are averaged in, and the mean is unsound if they are the majority.", "By our own rule, a cell is partly crystallised if its cations' strongest Bragg peak is over half a perfect crystal's. Glassy ones have 0.15 to 0.4 of it, and some lie between.", "The hybrid's gaps of these glasses can miss those of real films by about 2 eV either way. Silica's is 9.9 eV against a measured 8.9 (Afanas'ev and Stesmans, 2000).", "The quick quench leaves defects in some films, such as molecules of water, or silicon with under four anions."], "this_stack": {"electron_barrier_ev": 2.037, "hole_barrier_ev": 3.733, "r2scan_gap_at_one_k_point_ev": 2.288}, "mean_of_all_stacks": {"electron_barrier_ev": 1.644, "hole_barrier_ev": 4.126, "percent_with_a_gap": 100.0}, "partly_crystallised": false, "strongest_bragg_peak_of_the_cations": 0.194, "closest_pair_across_without_hydrogen": {"atoms": "Se–O", "angstrom": 3.02}, "hydrogens_on_no_anion": 0, "oxygens_with_two_or_more_hydrogens": 2, "silicons_with_under_four_anions": 0, "quench_ps": 13.8, "structure_from_learned_potential": {"lattice_angstrom": [[11.424, 0.0, 0.0], [-5.712, 9.894, 0.0], [0.0, 0.0, 25.27]], "sites_fractional": [["W", 0.1551, 0.6331, 0.0681], ["Se", 0.8202, 0.3007, 0.0018], ["Se", 0.8204, 0.3003, 0.1333], ["W", 0.3207, 0.9677, 0.0679], ["Se", 0.9862, 0.6326, 0.0029], ["Se", 0.9889, 0.6367, 0.1317], ["W", 0.154, 0.135, 0.0674], ["Se", 0.8203, 0.8009, 0.0011], ["Se", 0.821, 0.8021, 0.1333], ["W", 0.3206, 0.4678, 0.0678], ["Se", 0.9872, 0.1344, 0.0014], ["Se", 0.9871, 0.1342, 0.1332], ["W", 0.4876, 0.8003, 0.068], ["Se", 0.1539, 0.467, 0.0018], ["Se", 0.1534, 0.4666, 0.1336], ["W", 0.4859, 0.3004, 0.0676], ["Se", 0.1546, 0.9685, 0.0016], ["Se", 0.1539, 0.9682, 0.1328], ["W", 0.6537, 0.6355, 0.0675], ["Se", 0.3205, 0.3018, 0.0017], ["Se", 0.3195, 0.3005, 0.1337], ["W", 0.8206, 0.9673, 0.0673], ["Se", 0.487, 0.6341, 0.0017], ["Se", 0.4869, 0.6345, 0.1339], ["W", 0.6535, 0.1342, 0.0675], ["Se", 0.3195, 0.7989, 0.0032], ["Se", 0.3215, 0.8012, 0.1335], ["W", 0.8188, 0.4659, 0.0676], ["Se", 0.487, 0.1342, 0.0018], ["Se", 0.4866, 0.134, 0.1336], ["W", 0.9869, 0.803, 0.067], ["Se", 0.6534, 0.4676, 0.0019], ["Se", 0.652, 0.4675, 0.1327], ["W", 0.9871, 0.3007, 0.0676], ["Se", 0.6535, 0.9672, 0.002], ["Se", 0.6544, 0.9681, 0.1334], ["Al", 0.2778, 0.8515, 0.6637], ["O", 0.6883, 0.7247, 0.8084], ["Al", 0.54, 0.621, 0.7756], ["O", 0.9004, 0.8092, 0.4306], ["Al", 0.2563, 0.8999, 0.8506], ["Al", 0.9848, 0.1898, 0.647], ["O", 0.5584, 0.2508, 0.3927], ["O", 0.2318, 0.069, 0.7323], ["Al", 0.279, 0.8874, 0.485], ["Al", 0.5167, 0.0669, 0.4388], ["O", 0.4228, 0.4899, 0.815], ["Al", 0.832, 0.1338, 0.7299], ["Si", 0.6703, 0.2473, 0.5388], ["Al", 0.0466, 0.4995, 0.4902], ["O", 0.376, 0.3652, 0.5728], ["O", 0.1703, 0.2998, 0.5164], ["O", 0.6176, 0.9956, 0.4012], ["O", 0.172, 0.2994, 0.6481], ["O", 0.9363, 0.4415, 0.8333], ["O", 0.999, 0.2788, 0.3946], ["O", 0.229, 0.8599, 0.2438], ["O", 0.8338, 0.4916, 0.2341], ["Al", 0.7331, 0.433, 0.3922], ["O", 0.699, 0.1711, 0.585], ["O", 0.9454, 0.2701, 0.7687], ["O", 0.1096, 0.1749, 0.33], ["O", 0.8638, 0.0789, 0.4661], ["O", 0.1478, 0.8698, 0.5243], ["O", 0.4292, 0.7172, 0.3968], ["O", 0.4284, 0.5378, 0.6546], ["O", 0.7629, 0.6374, 0.5141], ["O", 0.2886, 0.7863, 0.8167], ["O", 0.8553, 0.0564, 0.2633], ["Al", 0.7132, 0.208, 0.6521], ["O", 0.1817, 0.9642, 0.3372], ["O", 0.4883, 0.5539, 0.5042], ["O", 0.9213, 0.842, 0.7551], ["Al", 0.0323, 0.1484, 0.2672], ["O", 0.4141, 0.1944, 0.2909], ["O", 0.6588, 0.0691, 0.6999], ["O", 0.1197, 0.5559, 0.7568], ["O", 0.2023, 0.4671, 0.3397], ["Al", 0.09, 0.8936, 0.7412], ["O", 0.9865, 0.4753, 0.3103], ["O", 0.1026, 0.805, 0.6866], ["O", 0.2071, 0.5398, 0.6434], ["Al", 0.8553, 0.7552, 0.8197], ["O", 0.9608, 0.6014, 0.4878], ["O", 0.5255, 0.2459, 0.5573], ["O", 0.6099, 0.5358, 0.6088], ["Al", 0.125, 0.4642, 0.2773], ["O", 0.9609, 0.7305, 0.2821], ["O", 0.2766, 0.438, 0.428], ["Al", 0.5591, 0.9017, 0.7323], ["Al", 0.8482, 0.2194, 0.4401], ["Si", 0.2842, 0.7714, 0.2735], ["Si", 0.8024, 0.4491, 0.8167], ["Al", 0.5683, 0.2501, 0.3188], ["Al", 0.7499, 0.8951, 0.8314], ["O", 0.3902, 0.2978, 0.4719], ["O", 0.8464, 0.6036, 0.8387], ["O", 0.0281, 0.913, 0.6066], ["O", 0.6233, 0.7797, 0.7039], ["Al", 0.9935, 0.428, 0.3766], ["Al", 0.8895, 0.5647, 0.3059], ["O", 0.4652, 0.7396, 0.7845], ["O", 0.3779, 0.0275, 0.6648], ["Al", 0.5246, 0.3518, 0.6129], ["O", 0.6647, 0.3091, 0.8361], ["O", 0.7526, 0.9723, 0.7699], ["O", 0.378, 0.0658, 0.4762], ["O", 0.3959, 0.912, 0.8933], ["O", 0.164, 0.5683, 0.5393], ["Al", 0.6199, 0.631, 0.669], ["Al", 0.9909, 0.1882, 0.5145], ["O", 0.9947, 0.9904, 0.5104], ["Al", 0.8112, 0.8758, 0.7123], ["Al", 0.1741, 0.3122, 0.3746], ["O", 0.6602, 0.1762, 0.4812], ["Al", 0.4708, 0.549, 0.5776], ["O", 0.1364, 0.9186, 0.8102], ["O", 0.948, 0.3192, 0.4969], ["O", 0.1668, 0.8222, 0.4256], ["O", 0.3993, 0.2694, 0.6627], ["Si", 0.2626, 0.6388, 0.5894], ["Al", 0.101, 0.8872, 0.2709], ["O", 0.6169, 0.8876, 0.8718], ["O", 0.4021, 0.9822, 0.3773], ["Al", 0.8587, 0.9158, 0.4636], ["Al", 0.5404, 0.8362, 0.4403], ["Al", 0.4633, 0.3324, 0.4096], ["Al", 0.3756, 0.1834, 0.5193], ["Al", 0.4663, 0.8625, 0.8362], ["Al", 0.5353, 0.16, 0.807], ["O", 0.1147, 0.5471, 0.4241], ["O", 0.4963, 0.2216, 0.7458], ["O", 0.882, 0.2526, 0.6683], ["O", 0.1102, 0.771, 0.8924], ["Al", 0.5263, 0.9627, 0.3387], ["Al", 0.1971, 0.2499, 0.5812], ["Al", 0.9542, 0.7579, 0.6376], ["O", 0.8867, 0.8945, 0.8597], ["O", 0.8267, 0.3482, 0.4072], ["O", 0.1182, 0.0482, 0.2543], ["Si", 0.0901, 0.96, 0.5492], ["O", 0.3687, 0.0881, 0.8373], ["O", 0.538, 0.0066, 0.7938], ["O", 0.8952, 0.59, 0.3804], ["Si", 0.3761, 0.1441, 0.6978], ["O", 0.9178, 0.6291, 0.5932], ["Al", 0.2744, 0.5755, 0.3961], ["Si", 0.2712, 0.4563, 0.6716], ["O", 0.4088, 0.6607, 0.5738], ["Al", 0.2842, 0.6894, 0.7621], ["O", 0.4343, 0.887, 0.4747], ["O", 0.3691, 0.8096, 0.7105], ["O", 0.2673, 0.4391, 0.7353], ["O", 0.5935, 0.5291, 0.7271], ["O", 0.6265, 0.1293, 0.3084], ["O", 0.2218, 0.2371, 0.8075], ["O", 0.2667, 0.7779, 0.6038], ["Al", 0.9772, 0.7135, 0.4308], ["O", 0.6723, 0.7997, 0.4605], ["O", 0.806, 0.7475, 0.666], ["O", 0.709, 0.4195, 0.321], ["O", 0.3239, 0.2808, 0.369], ["O", 0.6212, 0.4937, 0.4206], ["O", 0.6496, 0.329, 0.6575], ["O", 0.2179, 0.7496, 0.3352], ["Al", 0.2519, 0.1469, 0.316], ["Al", 0.6309, 0.3933, 0.7208], ["O", 0.4461, 0.8553, 0.2864], ["Al", 0.33, 0.4083, 0.4883], ["O", 0.7807, 0.4463, 0.7534], ["O", 0.7691, 0.409, 0.537], ["O", 0.2292, 0.6232, 0.2487], ["O", 0.0827, 0.3138, 0.2461], ["O", 0.9107, 0.0501, 0.6913], ["Si", 0.2405, 0.8805, 0.368], ["Si", 0.0361, 0.4198, 0.7934], ["O", 0.0031, 0.1587, 0.5822], ["Si", 0.8488, 0.5736, 0.5371], ["Al", 0.6432, 0.6253, 0.4687], ["O", 0.2268, 0.1135, 0.559], ["Al", 0.2424, 0.1028, 0.8031], ["Si", 0.2691, 0.3931, 0.7983], ["O", 0.1604, 0.4225, 0.828], ["H", 0.8979, 0.5579, 0.2091], ["H", 0.8113, 0.9598, 0.2656], ["H", 0.7461, 0.4753, 0.2224], ["H", 0.7087, 0.1466, 0.2906], ["H", 0.1285, 0.7181, 0.9175], ["H", 0.0252, 0.7065, 0.874], ["H", 0.4473, 0.9866, 0.9171], ["H", 0.6279, 0.9017, 0.9098]]}, "structure_after_r2scan": {"lattice_angstrom": [[11.424, 0.0, 0.0], [-5.712, 9.894, 0.0], [0.0, 0.0, 25.27]], "sites_fractional": [["W", 0.1883, 0.6202, 0.0685], ["Se", 0.8522, 0.2874, 0.0013], ["Se", 0.8527, 0.2881, 0.1346], ["W", 0.352, 0.9531, 0.0681], ["Se", 0.0202, 0.6201, 0.0031], ["Se", 0.0205, 0.6229, 0.1322], ["W", 0.1859, 0.1225, 0.0673], ["Se", 0.8527, 0.7886, 0.0006], ["Se", 0.8528, 0.7882, 0.134], ["W", 0.3521, 0.4539, 0.0676], ["Se", 0.0187, 0.1218, 0.0013], ["Se", 0.0192, 0.1217, 0.1336], ["W", 0.5187, 0.7871, 0.0685], ["Se", 0.1857, 0.4541, 0.0014], ["Se", 0.1862, 0.4533, 0.1343], ["W", 0.5161, 0.2867, 0.067], ["Se", 0.1872, 0.9563, 0.0016], ["Se", 0.1857, 0.9561, 0.1334], ["W", 0.6863, 0.6228, 0.067], ["Se", 0.3514, 0.2883, 0.0007], ["Se", 0.3512, 0.2873, 0.1341], ["W", 0.8533, 0.9542, 0.0676], ["Se", 0.5188, 0.6216, 0.0014], ["Se", 0.5191, 0.6205, 0.134], ["W", 0.6867, 0.1223, 0.0681], ["Se", 0.3523, 0.7851, 0.0028], ["Se", 0.3532, 0.7879, 0.1349], ["W", 0.8507, 0.4521, 0.0675], ["Se", 0.5192, 0.1206, 0.0022], ["Se", 0.5184, 0.1212, 0.134], ["W", 0.0189, 0.7901, 0.0672], ["Se", 0.6848, 0.4543, 0.0011], ["Se", 0.6819, 0.4532, 0.1318], ["W", 0.0186, 0.2883, 0.0678], ["Se", 0.6855, 0.9544, 0.0027], ["Se", 0.6867, 0.9549, 0.1341], ["Al", 0.2682, 0.8582, 0.6642], ["O", 0.6789, 0.7341, 0.8111], ["Al", 0.5422, 0.6453, 0.7697], ["O", 0.8972, 0.8114, 0.4293], ["Al", 0.2397, 0.9076, 0.8545], ["Al", 0.9718, 0.1873, 0.6455], ["O", 0.5557, 0.2569, 0.3907], ["O", 0.2196, 0.0768, 0.7327], ["Al", 0.2709, 0.8838, 0.4847], ["Al", 0.5088, 0.0608, 0.44], ["O", 0.4124, 0.5161, 0.8056], ["Al", 0.8221, 0.1404, 0.7302], ["Si", 0.6611, 0.2479, 0.5389], ["Al", 0.0411, 0.4997, 0.4898], ["O", 0.3631, 0.3679, 0.5704], ["O", 0.1598, 0.295, 0.5142], ["O", 0.6103, 0.9938, 0.4019], ["O", 0.1592, 0.2964, 0.645], ["O", 0.9288, 0.4499, 0.8339], ["O", 0.9948, 0.2776, 0.3939], ["O", 0.2272, 0.8592, 0.2439], ["O", 0.8439, 0.4943, 0.2336], ["Al", 0.7279, 0.4328, 0.3907], ["O", 0.6879, 0.1712, 0.5855], ["O", 0.9354, 0.2788, 0.7682], ["O", 0.1046, 0.173, 0.3291], ["O", 0.8561, 0.0778, 0.4649], ["O", 0.1409, 0.8681, 0.5244], ["O", 0.4244, 0.7132, 0.3976], ["O", 0.4176, 0.5343, 0.656], ["O", 0.7567, 0.6376, 0.5137], ["O", 0.278, 0.798, 0.8207], ["O", 0.8529, 0.0514, 0.261], ["Al", 0.705, 0.2139, 0.652], ["O", 0.1782, 0.9645, 0.3368], ["O", 0.4819, 0.5554, 0.5038], ["O", 0.9097, 0.847, 0.7537], ["Al", 0.0292, 0.1464, 0.2659], ["O", 0.4099, 0.1961, 0.2895], ["O", 0.6471, 0.0835, 0.7026], ["O", 0.1183, 0.5677, 0.7586], ["O", 0.1989, 0.4655, 0.3397], ["Al", 0.0795, 0.8996, 0.741], ["O", 0.9856, 0.4764, 0.3105], ["O", 0.093, 0.8103, 0.6868], ["O", 0.197, 0.538, 0.6423], ["Al", 0.8474, 0.7689, 0.8199], ["O", 0.954, 0.6003, 0.4869], ["O", 0.5165, 0.2473, 0.5572], ["O", 0.5993, 0.5342, 0.6076], ["Al", 0.122, 0.463, 0.2771], ["O", 0.9591, 0.7316, 0.2822], ["O", 0.2729, 0.4348, 0.428], ["Al", 0.5458, 0.9327, 0.7421], ["Al", 0.8451, 0.2201, 0.4383], ["Si", 0.2817, 0.7706, 0.2738], ["Si", 0.7967, 0.4601, 0.8165], ["Al", 0.5644, 0.2537, 0.3172], ["Al", 0.7371, 0.9054, 0.8319], ["O", 0.387, 0.2978, 0.4713], ["O", 0.8435, 0.6173, 0.8358], ["O", 0.022, 0.9153, 0.6058], ["O", 0.6137, 0.7605, 0.7092], ["Al", 0.9902, 0.4275, 0.3762], ["Al", 0.8885, 0.5656, 0.3054], ["O", 0.464, 0.7691, 0.7866], ["O", 0.3653, 0.034, 0.6646], ["Al", 0.5155, 0.3519, 0.6128], ["O", 0.6538, 0.3271, 0.8372], ["O", 0.7308, 0.9807, 0.7705], ["O", 0.3696, 0.0621, 0.4758], ["O", 0.3793, 0.9228, 0.8977], ["O", 0.1586, 0.5731, 0.5389], ["Al", 0.6127, 0.6239, 0.6688], ["Al", 0.9815, 0.1866, 0.5131], ["O", 0.9879, 0.9894, 0.5093], ["Al", 0.7987, 0.8717, 0.7095], ["Al", 0.1699, 0.3098, 0.374], ["O", 0.6492, 0.1763, 0.4815], ["Al", 0.4618, 0.55, 0.5769], ["O", 0.1241, 0.9252, 0.8099], ["O", 0.9405, 0.319, 0.4961], ["O", 0.1607, 0.821, 0.4251], ["O", 0.3881, 0.2732, 0.6616], ["Si", 0.2553, 0.6408, 0.5899], ["Al", 0.0993, 0.8876, 0.2701], ["O", 0.608, 0.9014, 0.8744], ["O", 0.3977, 0.9837, 0.3775], ["Al", 0.8527, 0.9155, 0.4623], ["Al", 0.534, 0.8335, 0.4405], ["Al", 0.4587, 0.3348, 0.4086], ["Al", 0.3681, 0.1807, 0.5181], ["Al", 0.4546, 0.8768, 0.842], ["Al", 0.5208, 0.1761, 0.8113], ["O", 0.1106, 0.5454, 0.4241], ["O", 0.4846, 0.2268, 0.7465], ["O", 0.8727, 0.2536, 0.6673], ["O", 0.0877, 0.7784, 0.8927], ["Al", 0.523, 0.9661, 0.3386], ["Al", 0.1855, 0.2477, 0.5793], ["Al", 0.9479, 0.7599, 0.6364], ["O", 0.8804, 0.9124, 0.8574], ["O", 0.8219, 0.3475, 0.406], ["O", 0.1175, 0.0483, 0.2532], ["Si", 0.0834, 0.9596, 0.5481], ["O", 0.3534, 0.0969, 0.8402], ["O", 0.5256, 0.0244, 0.7997], ["O", 0.8913, 0.5895, 0.3798], ["Si", 0.3646, 0.1506, 0.6982], ["O", 0.9136, 0.631, 0.5923], ["Al", 0.2701, 0.5719, 0.3965], ["Si", 0.2584, 0.4519, 0.6704], ["O", 0.4023, 0.6635, 0.5749], ["Al", 0.2792, 0.707, 0.7656], ["O", 0.4269, 0.8837, 0.475], ["O", 0.3603, 0.8279, 0.714], ["O", 0.2344, 0.4192, 0.7324], ["O", 0.5914, 0.5278, 0.727], ["O", 0.6224, 0.1319, 0.3084], ["O", 0.227, 0.2531, 0.8106], ["O", 0.2599, 0.7796, 0.6058], ["Al", 0.9711, 0.7131, 0.4299], ["O", 0.6675, 0.7998, 0.4604], ["O", 0.7978, 0.7488, 0.6626], ["O", 0.7073, 0.4222, 0.319], ["O", 0.3185, 0.2788, 0.3684], ["O", 0.6166, 0.496, 0.4198], ["O", 0.64, 0.3315, 0.6575], ["O", 0.2144, 0.7497, 0.3354], ["Al", 0.2475, 0.1464, 0.3146], ["Al", 0.6261, 0.3946, 0.7216], ["O", 0.4434, 0.855, 0.2874], ["Al", 0.324, 0.4053, 0.4892], ["O", 0.7776, 0.4465, 0.7528], ["O", 0.7623, 0.4093, 0.5375], ["O", 0.2263, 0.6224, 0.2491], ["O", 0.0783, 0.3123, 0.246], ["O", 0.8926, 0.048, 0.6908], ["Si", 0.2361, 0.8806, 0.3678], ["Si", 0.0287, 0.4281, 0.7936], ["O", 0.9895, 0.1553, 0.5806], ["Si", 0.8432, 0.5741, 0.5363], ["Al", 0.6366, 0.6252, 0.4684], ["O", 0.2197, 0.1135, 0.5579], ["Al", 0.229, 0.1096, 0.8039], ["Si", 0.2597, 0.4025, 0.7957], ["O", 0.15, 0.4262, 0.8281], ["H", 0.9095, 0.5613, 0.2093], ["H", 0.8097, 0.9548, 0.2637], ["H", 0.7563, 0.4765, 0.2212], ["H", 0.7029, 0.149, 0.2892], ["H", 0.0933, 0.7301, 0.9235], ["H", 0.0073, 0.7111, 0.8724], ["H", 0.4289, 0.9964, 0.9223], ["H", 0.6245, 0.9133, 0.9123]]}, "definitions": "The barrier for holes is the channel's valence edge less the insulator's, and that for electrons is the insulator's conduction edge less the channel's. By our own rule, the glass's valence edge passes over one filled level for every 20 anions, which in oxides usually puts it 0.2 to 0.7 eV under the highest, and with nitrogen can put it further. Its conduction edge passes over up to as many empty levels that are spread over fewer than ten atoms.", "run_times": ["r²SCAN and HSE06 on the channel in our DFT code, 2 runs (3 to 12 atoms): 24 to 45 s each on 16 vCPUs (AMD EPYC, Intel Xeon).", "melt, quench and vibrations of the glass with PET-MAD, 6 runs (117 atoms): 1,820 to 1,961 s each on 4 vCPUs (AMD EPYC).", "r²SCAN relaxation of the glass in our DFT code, 6 runs (117 atoms): 81 to 266 s each on 16 vCPUs (AMD EPYC).", "levels of the glass in our DFT code, once with HSE06 and twice with dielectric-dependent PBE0, 6 runs (117 atoms): 115 to 319 s each on 16 vCPUs (AMD EPYC).", "melt and quench of the film with PET-MAD, 16 runs (155 atoms): 1,679 to 3,395 s each on 4 vCPUs (AMD EPYC, Intel Xeon).", "relaxation of the sheet on the film with PET-MAD and D3, 16 runs (191 atoms): 512 to 1,064 s each on 4 vCPUs (AMD EPYC).", "r²SCAN+rVV10 relaxation of the stack in our DFT code, 16 runs (191 atoms): 76 to 175 s each on 16 vCPUs (AMD EPYC, Intel Xeon)."]}